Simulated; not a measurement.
{"formula": "ZrTaRu2", "space_group": "P4/mmm", "property": "magnetic ground state among collinear orders", "method": {"name": "r²SCAN", "program": "dft", "known_error": "On metals with no moment on V to Ni or in an f shell in our tests, it told rightly whether a magnet has a net moment or is an antiferromagnet in 4 of 7, gave moments to 7 of 18 that have no magnetic order, and made weak magnets' moments several times too large. Its competing phases and elements may have used any of our builds. Put on one zero, their energies agreed within 0.13 meV per atom in nine of ten, but about one magnetic run in fifty ended in another state."}, "notes": ["The moments are spins alone, and a site's is that within a sphere whose radius is about 0.4 of its atom's shortest bond.", "The values with spin–orbit coupling rest on a further run, with no atom moved and the spins started along c. All the others leave it out.", "The polarisation is averaged over about 0.1 eV."], "caution": "Some of these results are doubtful; see the notes after them.", "structure": {"cell": {"a": 3.169, "c": 6.584}, "sites": [["Zr", "1a", 0, 0, 0], ["Ta", "1b", 0, 0, 0.5], ["Ru", "2h", 0.5, 0.5, 0.2655]], "relaxed_in": "r²SCAN", "starting_structure": "a calculated one, made by putting other elements into a structure from the Materials Project or the Crystallography Open Database and relaxing it with the learned potential PET-OMat"}, "values": {"magnetic_order": "ferromagnetic", "kind_of_order_is_decided_in_this_method": false, "net_moment_μB_per_formula_unit": 0.41, "magnetisation_T": 0.072, "site_moments_μB": {"Ru": 0.23}, "spin_polarisation_at_fermi_level_percent": 39, "with_spin_orbit": {"sizes_of_spin_moments_μB": {"Ru": 0.22}, "net_spin_moment_μB_per_formula_unit": 0.39}, "without_it_on_the_same_k_points": {"sizes_of_spin_moments_μB": {"Ru": 0.23}, "net_spin_moment_μB_per_formula_unit": 0.4}, "list_of_orders": [{"order": "no moments", "energy_meV_per_magnetic_atom": -0.2}, {"order": "parallel spins", "energy_meV_per_magnetic_atom": 0}]}, "ground_state": {"method": "r²SCAN", "program": "dft", "energy_above_hull_meV_per_atom": 45}, "notes_on_the_results": {"notes": ["By their coarse meshes of k-points, the list's energies can be several meV off.", "The magnetic order is undecided, since the lowest states are too close to rank with confidence. One of them has no moments, and the values are for another. DFT often gives a metal weak moments that the real one lacks, so this one's may not be real.", "This is the lowest state found from 13 collinear starts. The list's distances and energies, per Ru, are from rougher runs with fewer k-points, on the structure relaxed from parallel spins. With the two compared states relaxed and with the full k-points, the best other state lies 0.6 meV per Ru higher."]}}